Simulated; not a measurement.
{"formula": "ZnInF3", "space_group": "Cmcm", "property": "Seebeck coefficient against doping and temperature", "of": {"carriers": "holes"}, "method": {"name": "Boltzmann equation at a constant relaxation time, on r²SCAN's bands with spin–orbit coupling and without rVV10", "program": "The DFT code and BoltzTraP2 26.3.1", "known_error": "In our tests on 18 doped crystals with gaps under 1 eV in r²SCAN, it missed 76 measured coefficients by 24 μV/K in the median, and nine in ten by under 100."}, "notes": ["BoltzTraP2 interpolated the bands from 604 k-points that symmetry leaves distinct, and misses further points near the edges by about 12 meV.", "Each mass is that of one parabolic band with as many holes and the same conductivity or Seebeck coefficient. Those are of the holes alone, and count the undoped crystal's own among them.", "While one sign of carrier conducts, the coefficient depends on how the relaxation time changes with energy, and not on its length. The second set of values has scattering in proportion to the density of states, which in doped crystals missed measurements by more, nearly always falling short, and sometimes had the wrong sign.", "The highest power factor is sought among the dopings of 10¹⁷ to 10²¹ per cm³ that give the coefficient the carriers' own sign, and leave the Fermi level within 0.5 eV of the gap.", "Doping only moves the Fermi level in the static crystal's bands, which is crude at 10²¹ per cm³. Phonon drag and polarons are left out, and whether the crystal can be so doped or so heated isn't calculated."], "caution": "Some of these results are doubtful; see the notes after them.", "structure": {"cell": {"a": 3.033, "b": 12.036, "c": 7.933}, "sites": [["Zn", "4a", 0, 0, 0], ["In", "4c", 0, 0.2834, 0.25], ["F", "4c", 0, 0.9673, 0.25], ["F", "8f", 0, 0.3876, 0.514]], "relaxed_in": "r²SCAN+rVV10", "starting_structure": "a calculated one from the Alexandria database"}, "values": {"seebeck_coefficient_microvolt_per_K": null}, "ground_state": {"method": "r²SCAN+rVV10", "program": "dft", "energy_above_hull_meV_per_atom": 62, "magnetic_order": "none"}, "notes_on_the_results": {"notes": ["The interpolation misses further points near the edges by about 12 meV, which is more than our check allows. So the figures are only a guide, and aren't counted as this crystal's values.", "The undoped crystal's own electrons and holes change the coefficient by 10 μV/K or more up to 10¹⁹ per cm³ at 600 K and up to 10²⁰ at 900 K, and the second set's often at heavier doping and lower temperature too. Those values hang on the gap, and on giving electrons and holes the same relaxation time. r²SCAN usually makes a gap too narrow. HSE06 gives these bands a gap of 0.72 eV.", "The bands have a gap of 0.41 eV, against a gap of 0.44 eV without spin–orbit coupling.", "Within 0.3 eV of their top, the valence bands have maxima at a point near k = (0.52, 0, 0.12) (2 valleys). Here k is in the reciprocal axes of the conventional cell. Valleys with a barrier of under 15 meV between them count as one.", "The undoped values hang on the gap, and the coefficient above all on the assumption that electrons and holes have the same relaxation time. At 600 K the two sets disagree even in its sign, so the bands alone don't settle it. At 300 K they hold only for a perfect crystal, since a real one's defects can outnumber so few carriers.", "The values without an axis are for grains of all orientations side by side. It can conduct under 5% as well along b and along c as it does at best, so the coefficient there is of little use, and a few carriers of the other sign can set it.", "The remaining notes are on the crystal's structure and ground state.", "In r²SCAN+rVV10, a gap as narrow as this crystal's is often half the real one, or less."]}, "run_times": {"this_property": ["r²SCAN single point, 2 runs (10 atoms): 8 s (81 k-points) and 12 s (270 k-points) on 4 vCPUs (AMD EPYC).", "r²SCAN single point with band energies (10 atoms, 160 k-points, bands at 182 k-points): 8 s on 16 vCPUs (AMD EPYC).", "r²SCAN single point with band energies, 5 runs (10 atoms, 160 k-points): from 8 s (bands at 19 k-points) to 13 s (bands at 30 k-points) on 4 vCPUs (AMD EPYC), summing to 54 s.", "r²SCAN+SOC single point with band energies, 4 runs (10 atoms, 120 k-points): from 15 s (bands at 261 k-points) to 43 s (bands at 224 k-points) on 16 vCPUs, summing to 98 s.", "BoltzTraP2, band interpolation and Boltzmann transport (10 atoms, 4 bands, 604 irreducible k-points): 19 s on 4 vCPUs (AMD EPYC).", "BoltzTraP2, band interpolation and search for valleys (10 atoms, 4 bands, 604 irreducible k-points): 19 s on 4 vCPUs (AMD EPYC).", "Together these used 36 vCPU-minutes."]}}